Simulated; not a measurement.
{"material": "amorphous SiO₂/largely crystalline HfO₂ with an oxide layer of 50% Be and 50% Tm", "family": "dipole layers between amorphous silica and largely crystalline hafnia", "design": {"dopant": "Be", "codopant": "Tm", "share": 50}, "added_cations_1e14_per_cm2": {"Be": 3.63, "Tm": 3.63}, "method": "Learned potentials made this structure. NEP89 quenched the two films, and PET-MAD relaxed them, and then, with every mass set to 25 u, melted the middle of the stack at 5000 K, held it at 3200 K for 4.5 ps, cooled it to 1400 K in 9 ps and then to 100 K, and relaxed it. r²SCAN in our DFT code at 500 eV (PAW, Γ point, dipole correction) then relaxed it for up to 12 steps, towards 0.12 eV/Å. Atoms tagged 0 stayed where the potentials put them, and those tagged 2 moved as one body. The undoped stacks' and crystalline oxides' values were calculated beforehand in our DFT code, with the same PAW files. A threshold shift is the vacuum step of a blank, which is the same stack with a layer of HfO₂, less this stack's. The learned potential is poor for open 4f shells, so it melted Lu in place of Tm, and only the DFT relaxation tells the two apart. There Tm is trivalent, with its 4f electrons held in the core, so their levels are left out of the gap.", "check_against_measurements": "This method missed its check: for six elements, differences between mean shifts were 0.32 V off, where 0.25 was allowed and predicting no change gives 0.44. That supports a large change's direction, and not its size. The other quantities are unchecked. No measured shift was compared for Be. No measured shift was compared for Tm.", "limits": "There is no silicon channel, gate metal or fixed charge, and the layer was put at the interface by hand. The potentials have no explicit long-range electrostatics. PET-MAD's energies favour large dipoles more than r²SCAN's do, so it probably exaggerates differences between layers. The slab's free faces can set its gap. The melt's height is fixed by an assumed volume for each oxide, which the added thickness mostly repeats.", "note": "This is one small glass. Its step scatters from glass to glass by 0.6 to 1.2 V, depending on the layer, so only the mean of many is a prediction. A state's shares are as our DFT code divides it among the atoms, and another division would give other shares.", "caution": "Some of these results are doubtful; see the notes after them.", "zero_of_the_shifts": "The blank only adds HfO₂ to HfO₂, which should shift nothing, yet its vacuum step lies 0.26 ± 0.05 V from that of the stack with no layer, for an unknown cause. So the zero of these shifts is unsure by about that much, and those from the blank were mostly more negative than the measured ones. This layer's mean shift is negative from the blank and positive from the stack with no layer, so the calculation doesn't show which way it moves a threshold.", "threshold_shift_of_all_cells_V": {"mean": -0.06, "standard_error": 0.083, "cells": 127, "mean_from_the_stack_with_no_layer": 0.203}, "r2SCAN": {"vacuum_step_hafnia_less_silica_eV": -1.199, "slab_gap_eV": 3.944, "highest_filled_state_shares": {"O": 0.94, "Si": 0.03, "Hf": 0.01, "Tm": 0.0, "Be": 0.02}, "lowest_empty_state_shares": {"O": 0.39, "Si": 0.0, "Hf": 0.6, "Tm": 0.0, "Be": 0.0}, "threshold_shift_V": -0.662, "largest_force_left_eV_per_angstrom": 0.076, "dopants": {"Be": {"effective_coordination_number": 3.29, "oxygen_bond_angstrom": 1.604, "share_of_its_oxygens_on_Si": 0.43, "share_of_its_oxygens_on_Hf": 0.79}, "Tm": {"effective_coordination_number": 4.83, "oxygen_bond_angstrom": 2.201, "share_of_its_oxygens_on_Si": 0.62, "share_of_its_oxygens_on_Hf": 0.56}}, "Si_O_Si_bridges": 38, "oxygens_on_one_Si": 20, "O_O_bonds": 0}, "structure_from_the_learned_potentials": {"cell_angstrom": [10.5, 10.5, 28.0], "elements": "O O O O Si O Si O O O O O Si O O Si Si Si O Si Si O O O Si O Si O O Si O O O Si O O O O O Si Si O O Si O O O O O Si Si O O O O O O Si Si O Si O O O Si Si O O Si O O Si O Hf Hf O O O O O O O O O O O O Hf O O Hf Hf O O O Hf Hf O O Hf O Hf Hf O Hf Hf Hf Hf O O Hf O Hf O O O O O O O O O O Hf O O O O Hf Hf Hf Hf O O O O Hf O Hf O O Hf O O Tm O O O Be O O Tm O O Be O Tm Be O O Be Tm", "tags": "010011110010000101000110111100010010000011101100100010111111000110101101212112222211122112221222111211121121112222121111211121222112122222212111111111111111111111", "positions_angstrom": [[7.958, 3.794, 7.439], [6.018, 8.622, 9.924], [5.118, 6.359, 5.138], [9.864, 5.05, 5.888], [2.904, 9.625, 9.408], [0.823, 2.774, 9.556], [3.086, 4.192, 10.856], [9.682, 10.227, 13.578], [9.252, 0.925, 7.59], [0.346, 1.408, 5.457], [4.512, 4.898, 11.293], [6.62, 9.999, 7.452], [1.799, 3.466, 8.401], [5.679, 4.941, 7.227], [5.818, 0.955, 5.28], [0.762, 6.368, 11.413], [1.825, 1.175, 6.134], [4.007, 7.027, 16.413], [1.164, 7.209, 6.345], [4.845, 2.131, 5.83], [5.746, 4.946, 5.595], [6.304, 3.409, 9.459], [3.159, 3.377, 17.049], [1.703, 10.051, 6.14], [0.851, 1.291, 10.24], [2.386, 1.256, 15.531], [8.286, 5.993, 11.489], [9.84, 5.594, 11.931], [5.318, 7.782, 7.468], [0.31, 5.913, 6.919], [3.46, 8.271, 5.794], [2.935, 2.878, 11.758], [8.858, 8.914, 8.619], [5.643, 9.071, 8.402], [3.389, 8.676, 10.678], [2.117, 8.838, 8.219], [7.311, 4.863, 5.13], [4.976, 3.59, 5.078], [1.847, 2.175, 7.422], [2.095, 8.552, 6.62], [9.45, 7.503, 9.213], [0.598, 4.884, 14.773], [10.421, 0.138, 9.62], [9.296, 1.217, 5.96], [1.838, 0.169, 13.29], [3.149, 3.826, 9.227], [4.357, 10.012, 8.719], [9.771, 6.56, 7.945], [8.27, 6.828, 10.122], [6.4, 3.652, 7.911], [5.002, 7.804, 5.868], [8.697, 2.614, 5.384], [0.265, 7.383, 10.199], [8.28, 0.032, 5.411], [7.787, 0.599, 9.801], [0.075, 2.046, 14.242], [1.85, 5.272, 10.929], [8.982, 0.034, 8.914], [2.924, 1.672, 16.96], [5.152, 1.711, 14.561], [6.719, 10.214, 5.815], [3.318, 1.574, 5.557], [5.481, 2.404, 7.34], [0.294, 1.455, 11.727], [0.325, 0.866, 13.234], [8.514, 4.124, 5.942], [2.312, 0.503, 10.026], [6.064, 8.851, 5.19], [5.82, 4.24, 12.03], [7.245, 4.791, 11.422], [1.253, 4.799, 7.652], [4.986, 8.916, 11.179], [6.303, 2.49, 21.098], [9.199, 5.917, 14.426], [7.768, 2.488, 22.491], [0.147, 3.153, 16.679], [7.754, 7.263, 18.478], [1.05, 5.99, 21.101], [1.051, 9.495, 21.098], [1.053, 2.493, 21.108], [9.026, 9.503, 20.9], [3.814, 7.744, 22.857], [1.69, 9.204, 17.99], [8.342, 1.992, 18.099], [0.007, 6.072, 17.164], [6.62, 4.236, 22.92], [3.778, 9.504, 20.902], [8.605, 9.588, 15.064], [10.3, 0.406, 19.197], [3.813, 4.242, 22.868], [5.19, 7.738, 21.391], [7.773, 5.987, 22.49], [5.166, 4.207, 19.164], [1.376, 7.743, 22.91], [9.029, 2.491, 20.909], [5.184, 0.74, 21.39], [1.37, 4.738, 16.505], [1.799, 1.406, 18.146], [1.85, 8.896, 15.194], [10.434, 0.743, 21.393], [5.187, 7.745, 19.313], [6.177, 6.875, 14.045], [8.682, 9.229, 18.739], [6.626, 7.738, 22.916], [6.117, 6.046, 18.754], [0.795, 8.119, 16.654], [7.773, 9.492, 22.487], [6.63, 2.654, 18.779], [5.509, 0.979, 19.323], [4.852, 5.778, 17.137], [2.523, 5.99, 22.487], [6.3, 9.49, 21.101], [2.521, 2.492, 22.495], [9.06, 4.242, 22.864], [10.426, 4.205, 19.243], [1.369, 0.74, 22.919], [6.838, 9.695, 17.98], [8.726, 3.928, 14.771], [7.449, 6.187, 15.366], [10.096, 7.783, 19.234], [9.06, 0.74, 22.865], [7.419, 0.754, 15.398], [4.223, 6.944, 14.792], [9.298, 5.92, 18.802], [6.617, 0.74, 22.916], [2.446, 6.608, 16.694], [3.811, 0.743, 22.864], [1.372, 4.244, 22.922], [10.438, 7.743, 21.388], [4.987, 9.64, 18.567], [5.472, 10.461, 15.462], [10.437, 4.24, 21.396], [7.658, 4.668, 18.765], [9.027, 5.993, 20.904], [9.065, 7.744, 22.857], [3.78, 5.988, 20.904], [2.522, 9.495, 22.485], [3.778, 2.495, 20.909], [5.185, 4.237, 21.395], [5.887, 4.761, 13.602], [6.302, 5.986, 21.105], [10.219, 2.361, 18.462], [4.538, 8.501, 16.842], [5.789, 2.613, 12.027], [6.034, 1.51, 10.192], [9.742, 7.724, 15.108], [3.995, 9.954, 14.226], [5.11, 7.905, 12.429], [4.605, 4.032, 17.498], [9.542, 9.457, 16.937], [6.716, 8.825, 14.728], [2.921, 8.206, 13.414], [5.882, 3.178, 16.989], [5.025, 0.008, 11.541], [2.383, 10.385, 14.803], [7.935, 6.804, 12.881], [3.86, 1.356, 12.893], [10.131, 3.241, 14.995], [4.254, 0.634, 17.131], [1.326, 7.177, 12.648], [1.213, 10.495, 18.546], [6.799, 2.997, 15.045]]}, "structure_after_r2SCAN": {"cell_angstrom": [10.5, 10.5, 28.0], "elements": "O O O O Si O Si O O O O O Si O O Si Si Si O Si Si O O O Si O Si O O Si O O O Si O O O O O Si Si O O Si O O O O O Si Si O O O O O O Si Si O Si O O O Si Si O O Si O O Si O Hf Hf O O O O O O O O O O O O Hf O O Hf Hf O O O Hf Hf O O Hf O Hf Hf O Hf Hf Hf Hf O O Hf O Hf O O O O O O O O O O Hf O O O O Hf Hf Hf Hf O O O O Hf O Hf O O Hf O O Tm O O O Be O O Tm O O Be O Tm Be O O Be Tm", "tags": "010011110010000101000110111100010010000011101100100010111111000110101101212112222211122112221222111211121121112222121111211121222112122222212111111111111111111111", "positions_angstrom": [[7.958, 3.794, 7.439], [6.013, 8.656, 9.931], [5.118, 6.359, 5.138], [9.864, 5.05, 5.888], [2.892, 9.665, 9.393], [0.783, 2.812, 9.516], [3.131, 4.292, 10.829], [9.758, 10.459, 13.552], [9.252, 0.925, 7.59], [0.346, 1.408, 5.457], [4.575, 4.99, 11.226], [6.62, 9.999, 7.452], [1.799, 3.466, 8.401], [5.679, 4.941, 7.227], [5.818, 0.955, 5.28], [0.814, 6.469, 11.4], [1.825, 1.175, 6.134], [4.056, 7.351, 16.383], [1.164, 7.209, 6.345], [4.845, 2.131, 5.83], [5.746, 4.946, 5.595], [6.307, 3.464, 9.462], [3.26, 3.689, 16.946], [1.703, 10.051, 6.14], [0.843, 1.336, 10.202], [2.514, 1.532, 15.43], [8.345, 6.033, 11.49], [9.905, 5.686, 11.931], [5.318, 7.782, 7.468], [0.31, 5.913, 6.919], [3.46, 8.271, 5.794], [2.951, 3.014, 11.766], [8.858, 8.914, 8.619], [5.643, 9.071, 8.402], [3.376, 8.772, 10.707], [2.117, 8.838, 8.219], [7.311, 4.863, 5.13], [4.976, 3.59, 5.078], [1.847, 2.175, 7.422], [2.095, 8.552, 6.62], [9.466, 7.516, 9.205], [0.726, 5.181, 14.71], [10.409, 0.153, 9.642], [9.296, 1.217, 5.96], [1.918, 0.351, 13.252], [3.148, 3.843, 9.222], [4.357, 10.012, 8.719], [9.771, 6.56, 7.945], [8.294, 6.842, 10.113], [6.4, 3.652, 7.911], [5.002, 7.804, 5.868], [8.697, 2.614, 5.384], [0.29, 7.448, 10.174], [8.28, 0.032, 5.411], [7.776, 0.588, 9.788], [0.211, 2.291, 14.179], [1.918, 5.398, 10.899], [8.982, 0.032, 8.914], [3.018, 1.989, 16.865], [5.255, 1.912, 14.593], [6.719, 10.214, 5.815], [3.318, 1.574, 5.557], [5.481, 2.404, 7.34], [0.322, 1.576, 11.682], [0.416, 1.07, 13.205], [8.514, 4.124, 5.942], [2.306, 0.57, 9.944], [6.064, 8.851, 5.19], [5.864, 4.342, 12.005], [7.332, 4.808, 11.434], [1.253, 4.799, 7.652], [4.99, 9.016, 11.17], [6.334, 2.871, 21.022], [9.284, 6.146, 14.402], [7.799, 2.868, 22.415], [0.25, 3.472, 16.605], [7.812, 7.623, 18.392], [1.081, 6.371, 21.026], [1.081, 9.876, 21.022], [1.084, 2.874, 21.032], [9.057, 9.884, 20.825], [3.845, 8.125, 22.781], [1.738, 9.558, 17.925], [8.424, 2.381, 18.025], [0.048, 6.371, 17.077], [6.651, 4.617, 22.844], [3.808, 9.885, 20.826], [8.666, 9.804, 15.007], [10.364, 0.768, 19.118], [3.843, 4.623, 22.792], [5.221, 8.119, 21.316], [7.804, 6.368, 22.414], [5.22, 4.568, 19.102], [1.406, 8.124, 22.834], [9.059, 2.872, 20.833], [5.215, 1.121, 21.314], [1.465, 5.062, 16.438], [1.873, 1.754, 18.044], [1.9, 9.151, 15.161], [10.465, 1.124, 21.317], [5.249, 8.103, 19.251], [6.226, 7.044, 14.036], [8.723, 9.574, 18.654], [6.656, 8.119, 22.84], [6.179, 6.414, 18.696], [0.846, 8.424, 16.631], [7.804, 9.873, 22.411], [6.715, 3.03, 18.731], [5.595, 1.337, 19.261], [4.92, 6.113, 17.093], [2.553, 6.371, 22.411], [6.331, 9.87, 21.026], [2.552, 2.872, 22.42], [9.091, 4.623, 22.788], [10.478, 4.568, 19.173], [1.4, 1.121, 22.844], [6.877, 10.041, 17.892], [8.85, 4.157, 14.735], [7.515, 6.378, 15.344], [10.15, 8.134, 19.156], [9.09, 1.121, 22.79], [7.506, 0.964, 15.366], [4.264, 7.195, 14.773], [9.353, 6.273, 18.719], [6.648, 1.121, 22.84], [2.505, 6.933, 16.705], [3.842, 1.124, 22.788], [1.403, 4.625, 22.846], [10.468, 8.124, 21.312], [5.031, 10.003, 18.534], [5.568, 10.641, 15.459], [10.467, 4.621, 21.32], [7.713, 5.022, 18.741], [9.058, 6.374, 20.828], [9.096, 8.125, 22.782], [3.811, 6.369, 20.828], [2.552, 9.876, 22.41], [3.808, 2.876, 20.834], [5.216, 4.618, 21.32], [5.916, 4.917, 13.561], [6.332, 6.367, 21.029], [10.308, 2.724, 18.387], [4.604, 8.828, 16.789], [5.798, 2.716, 12.034], [6.044, 1.562, 10.187], [9.787, 7.978, 15.056], [4.071, 10.162, 14.234], [5.125, 8.033, 12.43], [4.688, 4.37, 17.441], [9.598, 9.754, 16.874], [6.787, 9.012, 14.67], [2.939, 8.444, 13.349], [5.963, 3.512, 16.946], [5.025, 0.102, 11.534], [2.484, 10.611, 14.777], [7.964, 6.898, 12.842], [3.949, 1.553, 12.944], [10.256, 3.481, 14.941], [4.317, 0.94, 17.098], [1.358, 7.318, 12.621], [1.273, 10.857, 18.456], [6.904, 3.198, 15.023]]}, "notes_on_the_results": {"known_limit": "Where our DFT code holds a lanthanide's 4f shell in the core, it uses pslibrary's PAW files with an added f projector. That projector was set by agreement with VASP, so a repeat in VASP isn't wholly independent. "}, "run_times": ["melt and quench of 2 cells with the learned potential PET-MAD, 64 runs (162 atoms): 2,083 to 5,245 s each on 4 vCPUs (AMD EPYC, Intel Xeon).", "r²SCAN relaxation in our DFT code, 128 runs (162 atoms): 116 to 1,040 s each on 16 vCPUs (AMD EPYC, Intel Xeon).", "HSE06 single point in our DFT code, 4 runs (162 atoms): 441 to 1,067 s each on 16 vCPUs (AMD EPYC, Intel Xeon)."]}